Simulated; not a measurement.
{"guest": "Ag", "face": "Al₃Ta(110)", "about": "Ag in place of Ta, from the face inwards. That bears on whether it gathers at the face of a growing film of Al3Ta, or is buried in it. The face was cut from the crystal with a = 3.85, c = 8.55 Å, with Al outermost.", "method": "Plane-wave PAW DFT in VASP 6.6.1, with its usual datasets at 450 eV. rev-vdW-DF2 made the structures, from the proposals of the learned potential PET-MAD. RPBE, BEEF-vdW and r²SCAN+rVV10 are single points on those, with all lengths scaled to each one's own lattice. The face is an ideal one, in a small cell with no other defect, and energies are electronic unless they say otherwise. The slab is Al42Ta12, 10.8 Å thick with its lowest 18 atoms held, in a cell of 0.70 nm² by 24.4 Å. Its k-mesh is 3×3 for structures and 4×4 shifted for energies, which are extrapolated from a Gaussian smearing of 0.2 eV, and have a dipole correction. The slab's runs have no spin, and each state was tested for a magnet from one start in rev-vdW-DF2. Against rev-vdW-DF2's, lengths are +0.9% in RPBE, +0.2% in BEEF-vdW, -0.5% in r²SCAN+rVV10. The guest is counted from solid Ag, and the atom that it replaces from solid Ta, which needn't be in equilibrium with this compound.", "search": "One Ta atom was replaced in each of 2 of its planes. At each site, PET-MAD relaxed 32 starts up to 1.5 Å off the site, and DFT the lowest one or two that stayed within 2.4 Å of it and left the other atoms on theirs. Any structure in which whole planes of the film had slid was set aside, even if lower, since these values are for the unfaulted film. The guest may be lower between the atoms, on top of the face, or where a neighbour has filled the site, none of which is sought here, and nor is any barrier.", "known_errors": ["Our check against measurements, mostly quoted ones, had only lone atoms in pure metals, with no halogen and only two on a lattice site. It added the interstitials' zero-point energies. For the deepest H's energy against the enthalpy of solution in the bulk, in 14 cases (H), rev-vdW-DF2 was off by a mean 0.11 eV (24% of their mean size), and by 21% in the changes between them, which met our mark. The first figure is 42% in RPBE, 52% in BEEF-vdW and 23% in r²SCAN+rVV10. For the face's state against the deepest, beside the enthalpy of segregation, in 15 cases (C, S, Si and H), rev-vdW-DF2 was off by a mean 0.29 eV (23% of their mean size), and by 56% in the changes between them, which missed our mark. The first figure is 25% in RPBE, 25% in BEEF-vdW and 30% in r²SCAN+rVV10. Those on a lattice site were off by 0.70 eV (50%) and 0.75 eV (79%), against measurements that we had marked beforehand as weak.", "In random samples, the differences between a case's states and tops moved by a mean 0.01 eV (1% of their mean size) and at most 0.10 eV, in 174 cases, with two more k-points each way in rev-vdW-DF2. Lone atoms' formation energies then moved by a mean 0.01 eV (1% of their mean size) and at most 0.14 eV, in 171 cases. The Bader charges' grid wasn't tested.", "Our DFT code, a second code with its own datasets, differed on the energies between states and tops by a mean 0.02 eV (1% of their mean size) and at most 0.14 eV, in 122 cases, and in r²SCAN+rVV10 by a mean 0.02 eV (1% of their mean size) and at most 0.15 eV, in 122 cases. It didn't repeat the formation energies.", "On lattice sites, a larger slab moved those differences in rev-vdW-DF2 by a mean 0.11 eV (13% of their mean size) and at most 0.53 eV, in 18 cases, and the formation energies by a mean 0.09 eV (5% of their mean size) and at most 0.59 eV, in 20 cases.", "Between the atoms, a larger slab moved those differences in rev-vdW-DF2 by a mean 0.08 eV (4% of their mean size) and at most 0.37 eV, in 9 cases, and the formation energies by a mean 0.05 eV (4% of their mean size) and at most 0.20 eV, in 9 cases.", "With three times the starts, on the same potential, 1 of 119 states and 1 of 15 tops were new or over 0.05 eV lower."], "sites": [{"site_under_the_outermost_atoms_Å": 1.3, "the_guest_lies": "beside or over the vacancy, rather than in it", "formation_energy_eV": {"rev-vdW-DF2": 1.17, "RPBE": 1.17, "BEEF-vdW": 1.33, "r²SCAN+rVV10": 1.6, "range": "0.43 eV, 33% of their mean size", "signs": "agree"}, "energy_over_that_at_4.0_Å_eV": {"rev-vdW-DF2": -0.41, "RPBE": -0.43, "BEEF-vdW": -0.45, "r²SCAN+rVV10": -0.42, "range": "0.04 eV, 9% of their mean size", "signs": "agree"}, "in_rev-vdW-DF2": {"move_off_the_site_Å": 1.34, "height_over_the_clean_face's_outermost_atoms_Å": 0.08, "nearest_neighbours_Å": {"Al": [2.66, 2.66, 2.67, 2.67, 2.85, 2.85]}, "bader_charge_e": -1.02, "largest_move_of_a_film_atom_Å": 0.22, "it_and_its_neighbours_Å": "Ag 0.00 0.00 0.08; Al -2.28 1.37 0.16; Al -2.28 -1.37 0.16; Al 2.28 1.37 0.16; Al 2.28 -1.37 0.16; Al 0.00 2.59 -1.10; Al 0.00 -2.59 -1.10"}}, {"site_under_the_outermost_atoms_Å": 4.0, "the_guest_lies": "in the site", "formation_energy_eV": {"rev-vdW-DF2": 1.57, "RPBE": 1.6, "BEEF-vdW": 1.78, "r²SCAN+rVV10": 2.03, "range": "0.46 eV, 26% of their mean size", "signs": "agree"}, "in_rev-vdW-DF2": {"move_off_the_site_Å": 0.49, "height_over_the_clean_face's_outermost_atoms_Å": -3.49, "nearest_neighbours_Å": {"Al": [2.73, 2.74, 2.75, 2.75, 2.75, 2.75, 2.78, 3.13, 3.15, 3.15, 3.15, 3.15]}, "bader_charge_e": -1.16, "largest_move_of_a_film_atom_Å": 0.34, "it_and_its_neighbours_Å": "Ag 0.00 0.00 -3.49; Al 0.00 2.69 -3.96; Al 0.00 -2.70 -3.96; Al 2.18 -1.39 -2.57; Al -2.18 1.39 -2.57; Al -2.18 -1.39 -2.57; Al 2.18 1.39 -2.57; Al 0.00 0.00 -0.71; Al 0.00 0.00 -6.62; Al -2.13 1.38 -5.35; Al 2.13 1.38 -5.35; Al 2.13 -1.38 -5.35; Al -2.13 -1.38 -5.35"}}], "run_times": ["a search with the learned potential PET-MAD, 3 runs (54 atoms): 43 to 59 s each on 16 vCPUs (AMD EPYC).", "rev-vdW-DF2 single point on a slab in our DFT code, 3 runs (54 atoms): 23 to 28 s each on 16 vCPUs (AMD EPYC, Intel Xeon).", "r²SCAN+rVV10 single point on a slab in our DFT code, 3 runs (54 atoms): 80 to 106 s each on 16 vCPUs (AMD EPYC, Intel Xeon)."]}